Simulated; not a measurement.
{"formula": "ThC", "space_group": "Fm-3m", "property": "surface energy and work function", "of": {"face": "(1 1 0)", "termination": "half a plane of ThC, with ThC at 1.90 Å beneath it as cut"}, "method": {"name": "r²SCAN on a slab", "program": "dft", "known_error": "In our r²SCAN tests, work functions were 0.2 eV too low on average and up to 0.7 (37 faces of 16 crystals), and five elements' mean surface energies within 21% of measurement; compounds' are untested."}, "notes": ["The surface stress is rough: in our test on one face of a metal, it went from 0.8 to 1.9 N/m with the mesh and the thickness.", "The cut leaves half of one plane on each side, and a face that ends in a whole plane can have very different values.", "The cut breaks 19.7 Th–C (2.68 Å) bonds per nm², for the two new faces together.", "The slab is bare and stoichiometric. A learned potential (PET-OMat) chose its cut and starting positions, from which r²SCAN relaxed it. A reconstruction may have been missed, and no other thickness was tried.", "The values leave out spin–orbit coupling."], "structure": {"cell": {"a": 5.364}, "sites": [["Th", "4a", 0, 0, 0], ["C", "4b", 0.5, 0.5, 0.5]], "relaxed_in": "r²SCAN", "starting_structure": "a calculated one from the Materials Project", "slab": {"atoms": 32, "thickness_A": 15.2, "surface_cell": {"a": 5.36, "b": 7.59, "gamma": 90.0}}}, "values": {"surface_energy_J_per_m2": 1.32, "work_function_eV": 2.73, "tensile_surface_stress_averaged_over_directions_N_per_m": 1.1, "outer_atoms_move_out_from_slab_middle_A": {"Th": -0.27, "C": -0.42}}, "ground_state": {"method": "r²SCAN", "program": "dft", "energy_above_hull_meV_per_atom": 0, "magnetic_order": "none"}, "notes_on_the_results": {"notes": ["Another cut of this face gives 1.69 J/m².", "The remaining notes are on the crystal's structure and ground state.", "Spin–orbit coupling takes the ground state's density of states at the Fermi level from 0.40 to 0.53 per eV per atom."]}, "run_times": {"this_property": ["The learned potential PET-OMat, first guess at the structure, which DFT may not use (2 atoms): 8 s on 4 vCPUs (AMD EPYC).", "The learned potential PET-OMat, screening and relaxations of candidate slabs, 3 runs (at most 112 atoms): from 19 s (1 face) to 47 s (7 faces) on 16 vCPUs, summing to 86 s.", "r²SCAN relaxation in a fixed cell, 4 runs (cell with vacuum): from 10 s (12 atoms, 100 k-points, 4 steps) to 34 s (32 atoms, 35 k-points, 5 steps) on 16 vCPUs (AMD EPYC), summing to 94 s.", "r²SCAN single point, 5 runs: from 25 s (2 atoms, 5,625 k-points) to 63 s (4 atoms, 3,080 k-points) on 4 vCPUs (AMD EPYC), summing to 3.7 min.", "r²SCAN single point, 3 runs (cell with vacuum): from 18 s (16 atoms, 165 k-points) to 35 s (32 atoms, 88 k-points) on 16 vCPUs (AMD EPYC), summing to 79 s.", "Together these used 84 vCPU-minutes.", "These runs were for 4 cuts of its faces together."]}}